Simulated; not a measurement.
{"formula": "AgCuCr4Se8", "space_group": "F-43m", "property": "electric field gradients and quadrupole couplings", "method": {"name": "r²SCAN", "program": "dft", "known_error": "In our tests on 74 crystals, none a known magnet or with a U, 83 quadrupole couplings lay typically 10% from the measured ones, but small ones can be far off, and in four salts with nearly degenerate d orbitals Fe's Mössbauer splittings were mostly 1.6 to 3 times too large."}, "notes": ["The gradients are for atoms at rest. Vzz is the tensor's principal value of largest size. A coupling is the size of eQVzz/h, for the isotope's tabulated quadrupole moment Q (Stone, IAEA, INDC(NDS)-0833, 2021). A site's number counts its element's sites in the structure's order.", "The gradients are those of the magnetic state, whose order, uneven filling of the orbitals or slight distortion can give a site a gradient or an asymmetry that the structure's symmetry forbids. Where it makes a site's atoms differ, the largest is given. An NQR line leaves out the hyperfine field of that order, which would split it.", "The remaining notes are on the crystal's structure and ground state.", "Without a U, r²SCAN can turn an insulating sulfide or selenide with moments into a metal, as r²SCAN did GaV₄S₈ in our tests, though most such metals had no gap in HSE06 either.", "r²SCAN can give a metal moments that are too large, or that the real one lacks, and can choose the wrong order."], "caution": "Some of these results are doubtful; see the notes after them.", "structure": {"cell": {"a": 10.527}, "sites": [["Ag", "4a", 0, 0, 0], ["Cu", "4c", 0.25, 0.25, 0.25], ["Cr", "16e", 0.6241, 0.6241, 0.6241], ["Se", "16e", 0.3824, 0.3824, 0.3824], ["Se", "16e", 0.8618, 0.8618, 0.8618]], "relaxed_in": "r²SCAN", "starting_structure": "a guess, made by putting other elements into another crystal's structure, and relaxing or resizing it with learned potentials"}, "values": {"sites": {"Ag": {"Vzz_1e21_V_per_m2": 0.0}, "Cu": {"Vzz_1e21_V_per_m2": 0.0}, "Cr": {"Vzz_1e21_V_per_m2": -0.54, "asymmetry": 0.0, "Vzz_axis": "along ⟨111⟩", "isotope": "53Cr", "quadrupole_coupling_size_MHz": 1.97, "highest_NQR_line_MHz": 0.987}, "Se1": {"Vzz_1e21_V_per_m2": 3.48, "asymmetry": 0.0}, "Se2": {"Vzz_1e21_V_per_m2": 3.55, "asymmetry": 0.0}}}, "ground_state": {"method": "r²SCAN", "program": "dft", "energy_above_hull_meV_per_atom": 8, "magnetic_order": "ferromagnetic"}, "notes_on_the_results": {"notes": ["Among the atoms of Cr, Vzz lies along 4 different directions.", "By Löwdin's projections, Cr's d orbitals hold 4.75 electrons, and dxy + dx²−y² − (dxz + dyz)/2 − dz² is −0.03, with z along the axis of Vzz. These counts move charge from anions to cations, so they compare only between sites with like neighbours, and to about 0.03 electron. A positive imbalance makes Vzz more positive, but uneven p orbitals, which aren't counted, often outweigh it.", "At Se1 and Se2, a coarser mesh of k-points may change the gradient by up to a quarter, or by 0.04 × 10²¹ V/m² where it is small.", "The remaining notes are on the crystal's structure and ground state.", "The ground state's Fermi level lies about 0.6 eV below a gap of about 0.5 eV, with 2 holes between them for every 14 atoms."]}, "run_times": {"this_property": ["r²SCAN single point with electric field gradients, 2 runs (14 atoms, spin-polarised): 36 s (7×7×7 k-mesh) and 67 s (9×9×9 k-mesh) on 16 vCPUs (AMD EPYC).", "r²SCAN single point (14 atoms, 7×7×7 k-mesh, spin-polarised): 42 s on 16 vCPUs (AMD EPYC).", "Together these used 39 vCPU-minutes."]}}